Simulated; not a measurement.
{"material": "amorphous La₀.₆Al₀.₄O₁.₅ on monolayer MoS₂", "family": "amorphous insulators on monolayer channels", "design": {"channel": "MoS2", "host": "La", "guest": "Al", "share": 0.4, "nitrogen": 0}, "what": "one periodic stack of amorphous La₀.₆Al₀.₄O₁.₅ and monolayer MoS₂, with two interfaces", "formula": "Al18La26Mo12H8O70S24", "method": "A stack is periodic, with one perfect trigonal prismatic sheet of 12 formula units between the two faces of a film of the insulator. The film was melted and quenched alone by the learned potential PET-MAD, with every mass set to 25 u, and four hydrogens on each face, which extra anions balance (two H₂O in an oxide). Restraints kept it within 21 Å, the anions apart, and each hydrogen on an anion near its face. That potential, with D3's dispersion, laid the sheet on the film and set the stack's height. Then r²SCAN+rVV10 relaxed its atoms for up to about eight steps at Γ, and r²SCAN at one other k-point lined up the sheet and the film's middle by the potentials at their atoms. The insulator's edges are medians over 6 cells of the glass alone, which PET-MAD quenched and r²SCAN relaxed. They are from PBE0 with 1/ε∞ of exact exchange, in one snapshot of PET-MAD's zero-point and 300 K vibrations. The sheet is cut from the 2H crystal, as r²SCAN+rVV10 relaxes that. Its edges are the free sheet's in HSE06, each moved as spin–orbit coupling moves r²SCAN's. The code is our DFT code, but for the crystal, the spin–orbit shifts and the glass's ε∞, which are VASP's.", "check_against_measurements": {"summary": "This method failed its check, against 20 barriers for holes by photoemission on MoS₂ and WS₂ of one or more layers. A change of insulator was 1.31 eV off (root mean square), where 0.5 was allowed and predicting no change gives 1.28. The values were 1.0 eV off, and the worst, one each of TiO₂ and ZnO, 2.5 eV. Three changes of channel on silica were 0.95 eV off, against 0.57. Six conduction edges by internal photoemission were from 0.4 eV too low to 1.4 eV too high. These figures are from before hydrogen was tethered to the anions in the melt. The channel's gap, which the barrier for electrons subtracts, is unchecked, as are the density, the permittivity and the bonds.", "properties": {}}, "caveats": ["The barriers rest on the dipoles of the film's faces, which the potential and the assumed amount of hydrogen set, and the standard errors leave that out. The potential feels no long-range field, and nothing keeps a film unpolarised. So a stack's barriers are for the film's middle, between faces whose own can differ by 2 eV. An insulator that is grown on a sheet may meet it quite differently, and its screening of the sheet's gap isn't included.", "A stack has a gap if r²SCAN gives it over 0.3 eV at its one k-point. The others are averaged in, and the mean is unsound if they are the majority.", "By our own rule, a cell is partly crystallised if its cations' strongest Bragg peak is over half a perfect crystal's. Glassy ones have 0.15 to 0.4 of it, and some lie between.", "The hybrid's gaps of these glasses can miss those of real films by about 2 eV either way. Silica's is 9.9 eV against a measured 8.9 (Afanas'ev and Stesmans, 2000).", "The quick quench leaves defects in some films, such as molecules of water, or silicon with under four anions."], "this_stack": {"electron_barrier_ev": 3.14, "hole_barrier_ev": 0.74, "r2scan_gap_at_one_k_point_ev": 1.228}, "mean_of_all_stacks": {"electron_barrier_ev": 3.421, "hole_barrier_ev": 0.458, "percent_with_a_gap": 100.0}, "partly_crystallised": false, "strongest_bragg_peak_of_the_cations": 0.217, "closest_pair_across_without_hydrogen": {"atoms": "S–O", "angstrom": 2.72}, "hydrogens_on_no_anion": 0, "oxygens_with_two_or_more_hydrogens": 0, "quench_ps": 15.0, "structure_from_learned_potential": {"lattice_angstrom": [[11.0, 0.0, 0.0], [-5.5, 9.526, 0.0], [0.0, 0.0, 24.986]], "sites_fractional": [["Mo", 0.1643, 0.6783, 0.0587], ["S", 0.8302, 0.3446, 0.9974], ["S", 0.8308, 0.3454, 0.1212], ["Mo", 0.3297, 0.0119, 0.0598], ["S", 0.9964, 0.6775, 0.9964], ["S", 0.9963, 0.6782, 0.1199], ["Mo", 0.1639, 0.179, 0.0587], ["S", 0.8297, 0.8436, 0.9957], ["S", 0.832, 0.8467, 0.1206], ["Mo", 0.3316, 0.5121, 0.0592], ["S", 0.9981, 0.1791, 0.9961], ["S", 0.9966, 0.1777, 0.1207], ["Mo", 0.4963, 0.8434, 0.059], ["S", 0.1644, 0.5105, 0.9969], ["S", 0.164, 0.5122, 0.121], ["Mo", 0.4972, 0.3469, 0.0607], ["S", 0.1656, 0.0133, 0.9965], ["S", 0.1624, 0.0129, 0.1208], ["Mo", 0.6638, 0.6792, 0.0596], ["S", 0.3322, 0.3458, 0.9973], ["S", 0.3286, 0.3456, 0.1219], ["Mo", 0.8315, 0.0115, 0.0579], ["S", 0.4981, 0.6781, 0.997], ["S", 0.4971, 0.6787, 0.1216], ["Mo", 0.6634, 0.1787, 0.0597], ["S", 0.3314, 0.8468, 0.9967], ["S", 0.3302, 0.8443, 0.1214], ["Mo", 0.829, 0.5111, 0.0589], ["S", 0.4964, 0.1803, 0.9995], ["S", 0.4968, 0.1785, 0.1226], ["Mo", 0.9976, 0.8463, 0.0581], ["S", 0.6623, 0.5132, 0.9982], ["S", 0.6653, 0.5143, 0.1223], ["Mo", 0.9971, 0.3442, 0.0589], ["S", 0.662, 0.0122, 0.9967], ["S", 0.6649, 0.0106, 0.1202], ["O", 0.5523, 0.4665, 0.5794], ["La", 0.4945, 0.2811, 0.8187], ["O", 0.6252, 0.8748, 0.4303], ["La", 0.2583, 0.823, 0.3605], ["O", 0.3276, 0.3134, 0.2992], ["La", 0.474, 0.0526, 0.7024], ["La", 0.5336, 0.9233, 0.8678], ["O", 0.6955, 0.8794, 0.3176], ["O", 0.7919, 0.1688, 0.3328], ["O", 0.3767, 0.9102, 0.4444], ["Al", 0.1024, 0.6748, 0.2555], ["O", 0.0796, 0.8503, 0.4035], ["O", 0.9826, 0.5108, 0.4242], ["O", 0.2296, 0.8847, 0.8736], ["O", 0.3839, 0.2631, 0.4815], ["O", 0.4066, 0.4424, 0.8619], ["O", 0.2377, 0.9517, 0.653], ["La", 0.6021, 0.4929, 0.6742], ["La", 0.507, 0.2518, 0.5488], ["O", 0.1276, 0.5399, 0.706], ["La", 0.2103, 0.1137, 0.4142], ["O", 0.5008, 0.9912, 0.3375], ["O", 0.0611, 0.3769, 0.3528], ["Al", 0.8086, 0.3053, 0.6617], ["O", 0.9341, 0.4158, 0.6129], ["O", 0.45, 0.6528, 0.5658], ["Al", 0.2654, 0.125, 0.6427], ["La", 0.898, 0.373, 0.5053], ["La", 0.6038, 0.7961, 0.7299], ["La", 0.9715, 0.8722, 0.6968], ["La", 0.5863, 0.0939, 0.4215], ["O", 0.427, 0.585, 0.6762], ["La", 0.8774, 0.4379, 0.3334], ["La", 0.8341, 0.7976, 0.8313], ["La", 0.5585, 0.443, 0.4129], ["Al", 0.6547, 0.0121, 0.3046], ["O", 0.663, 0.3686, 0.9024], ["O", 0.9814, 0.0661, 0.3774], ["O", 0.7276, 0.3324, 0.8023], ["O", 0.1338, 0.8354, 0.551], ["O", 0.7731, 0.6625, 0.7508], ["O", 0.3241, 0.5798, 0.78], ["O", 0.9612, 0.948, 0.5988], ["O", 0.1857, 0.3305, 0.4289], ["Al", 0.5695, 0.6016, 0.5379], ["La", 0.1319, 0.6487, 0.8852], ["Al", 0.0615, 0.5733, 0.6455], ["Al", 0.1297, 0.4679, 0.4203], ["O", 0.5909, 0.7382, 0.824], ["O", 0.2325, 0.1375, 0.5743], ["O", 0.9792, 0.4986, 0.2385], ["O", 0.3999, 0.8179, 0.71], ["Al", 0.9394, 0.1996, 0.3726], ["O", 0.9079, 0.2539, 0.7028], ["O", 0.8386, 0.9576, 0.7553], ["O", 0.8586, 0.2041, 0.4351], ["Al", 0.6206, 0.0403, 0.5771], ["O", 0.6809, 0.1447, 0.6353], ["O", 0.6586, 0.1523, 0.521], ["La", 0.8397, 0.1655, 0.7889], ["Al", 0.7765, 0.8405, 0.5919], ["La", 0.9281, 0.7097, 0.4635], ["La", 0.46, 0.1808, 0.2981], ["O", 0.0441, 0.8849, 0.7866], ["O", 0.2082, 0.4054, 0.6182], ["O", 0.7289, 0.7656, 0.6547], ["O", 0.726, 0.963, 0.573], ["Al", 0.2583, 0.8522, 0.5992], ["Al", 0.8131, 0.4226, 0.8625], ["La", 0.3933, 0.7273, 0.4789], ["O", 0.2552, 0.6846, 0.2806], ["O", 0.9645, 0.4082, 0.8589], ["O", 0.7869, 0.7404, 0.3996], ["Al", 0.2618, 0.6773, 0.7436], ["O", 0.9862, 0.6694, 0.671], ["La", 0.2491, 0.3853, 0.7181], ["O", 0.3608, 0.6887, 0.8817], ["O", 0.2181, 0.0215, 0.3237], ["O", 0.7349, 0.3891, 0.6945], ["O", 0.2753, 0.6265, 0.3952], ["O", 0.11, 0.8232, 0.2267], ["O", 0.7241, 0.4478, 0.4793], ["Al", 0.0957, 0.9717, 0.5525], ["O", 0.225, 0.6757, 0.6115], ["O", 0.9883, 0.2173, 0.5342], ["O", 0.8877, 0.6072, 0.8524], ["O", 0.745, 0.7404, 0.5335], ["O", 0.7928, 0.0124, 0.8709], ["La", 0.248, 0.3595, 0.518], ["Al", 0.4196, 0.6023, 0.839], ["O", 0.4379, 0.9519, 0.584], ["O", 0.4459, 0.23, 0.6493], ["La", 0.3097, 0.5229, 0.3178], ["O", 0.0363, 0.978, 0.4886], ["O", 0.6105, 0.0094, 0.7796], ["Al", 0.6496, 0.7761, 0.3771], ["O", 0.4801, 0.1011, 0.8832], ["O", 0.1636, 0.5121, 0.4927], ["Al", 0.2054, 0.9037, 0.8055], ["O", 0.0134, 0.6803, 0.3143], ["O", 0.4499, 0.1918, 0.3897], ["O", 0.5146, 0.6051, 0.3608], ["O", 0.3471, 0.0556, 0.7766], ["O", 0.4454, 0.3851, 0.7469], ["O", 0.1428, 0.1446, 0.6813], ["O", 0.4826, 0.5555, 0.4767], ["O", 0.6096, 0.0706, 0.2452], ["La", 0.9687, 0.8711, 0.3256], ["La", 0.9097, 0.5554, 0.7561], ["La", 0.9885, 0.1863, 0.6219], ["O", 0.6542, 0.3857, 0.3313], ["La", 0.8453, 0.009, 0.479], ["O", 0.1732, 0.7298, 0.7873], ["Al", 0.3332, 0.5906, 0.6193], ["H", 0.2387, 0.2272, 0.296], ["H", 0.1673, 0.8761, 0.1972], ["H", 0.653, 0.0831, 0.2108], ["H", 0.9723, 0.4496, 0.2059], ["H", 0.3775, 0.0317, 0.8877], ["H", 0.3904, 0.4265, 0.8999], ["H", 0.6109, 0.2713, 0.9139], ["H", 0.8399, 0.0571, 0.9038]]}, "structure_after_r2scan": {"lattice_angstrom": [[11.0, 0.0, 0.0], [-5.5, 9.526, 0.0], [0.0, 0.0, 24.986]], "sites_fractional": [["Mo", 0.144, 0.6656, 0.0624], ["S", 0.8102, 0.3303, 0.0002], ["S", 0.8096, 0.331, 0.125], ["Mo", 0.3099, 0.9985, 0.063], ["S", 0.9765, 0.6642, 0.9993], ["S", 0.9754, 0.6642, 0.1236], ["Mo", 0.144, 0.1655, 0.062], ["S", 0.8096, 0.8308, 0.9996], ["S", 0.8131, 0.8341, 0.125], ["Mo", 0.3121, 0.4993, 0.0629], ["S", 0.9773, 0.1658, 0.9993], ["S", 0.9768, 0.1645, 0.1247], ["Mo", 0.4769, 0.831, 0.0621], ["S", 0.1448, 0.4977, 0.0004], ["S", 0.1443, 0.499, 0.1248], ["Mo", 0.4776, 0.333, 0.0638], ["S", 0.1449, 0.9993, 0.9994], ["S", 0.1428, 0.999, 0.1246], ["Mo", 0.6445, 0.666, 0.0637], ["S", 0.3126, 0.3332, 0.0002], ["S", 0.3093, 0.3315, 0.1255], ["Mo", 0.8108, 0.9987, 0.0617], ["S", 0.4789, 0.6646, 0.0003], ["S", 0.4772, 0.666, 0.1258], ["Mo", 0.643, 0.1645, 0.0627], ["S", 0.3112, 0.8329, 0.9999], ["S", 0.3108, 0.8314, 0.125], ["Mo", 0.8094, 0.4973, 0.062], ["S", 0.4763, 0.167, 0.0018], ["S", 0.4768, 0.1647, 0.1261], ["Mo", 0.9779, 0.8324, 0.0619], ["S", 0.6425, 0.5003, 0.0011], ["S", 0.6455, 0.4993, 0.1261], ["Mo", 0.9766, 0.3311, 0.0625], ["S", 0.6427, 0.9984, 0.9994], ["S", 0.6441, 0.9969, 0.124], ["O", 0.5642, 0.4739, 0.5784], ["La", 0.5028, 0.2876, 0.8172], ["O", 0.6332, 0.8797, 0.4275], ["La", 0.2628, 0.8281, 0.358], ["O", 0.3281, 0.3097, 0.3056], ["La", 0.4809, 0.0561, 0.698], ["La", 0.5028, 0.9265, 0.844], ["O", 0.7065, 0.8845, 0.3152], ["O", 0.7974, 0.1744, 0.3302], ["O", 0.3836, 0.9121, 0.4423], ["Al", 0.1008, 0.6738, 0.2528], ["O", 0.0861, 0.8611, 0.3992], ["O", 0.9892, 0.5231, 0.4224], ["O", 0.2427, 0.887, 0.8749], ["O", 0.3878, 0.2653, 0.4784], ["O", 0.4326, 0.4571, 0.8631], ["O", 0.2416, 0.9562, 0.6517], ["La", 0.6089, 0.4947, 0.6732], ["La", 0.5173, 0.2598, 0.5452], ["O", 0.1292, 0.5423, 0.7063], ["La", 0.2154, 0.1234, 0.4104], ["O", 0.507, 0.9925, 0.334], ["O", 0.0643, 0.3823, 0.3515], ["Al", 0.8183, 0.3091, 0.6628], ["O", 0.9393, 0.42, 0.6128], ["O", 0.4561, 0.6563, 0.5644], ["Al", 0.2731, 0.131, 0.64], ["La", 0.9025, 0.3777, 0.5044], ["La", 0.6176, 0.8112, 0.7225], ["La", 0.9833, 0.8782, 0.6948], ["La", 0.5915, 0.0978, 0.4201], ["O", 0.4319, 0.5929, 0.6763], ["La", 0.8827, 0.445, 0.3333], ["La", 0.8296, 0.8004, 0.827], ["La", 0.5585, 0.4416, 0.4108], ["Al", 0.6628, 0.0159, 0.3026], ["O", 0.6678, 0.3745, 0.907], ["O", 0.987, 0.0732, 0.3742], ["O", 0.7363, 0.3398, 0.806], ["O", 0.1449, 0.843, 0.5491], ["O", 0.7765, 0.6645, 0.7495], ["O", 0.2994, 0.5544, 0.7853], ["O", 0.9713, 0.9531, 0.5963], ["O", 0.1938, 0.3387, 0.4266], ["Al", 0.5775, 0.6072, 0.5368], ["La", 0.1377, 0.6468, 0.8872], ["Al", 0.0672, 0.5775, 0.6457], ["Al", 0.1333, 0.4732, 0.4189], ["O", 0.5843, 0.7394, 0.813], ["O", 0.2404, 0.1439, 0.5719], ["O", 0.9737, 0.4995, 0.2339], ["O", 0.4021, 0.8185, 0.7224], ["Al", 0.9433, 0.2053, 0.3702], ["O", 0.9227, 0.2609, 0.7027], ["O", 0.85, 0.962, 0.7565], ["O", 0.8662, 0.2129, 0.4329], ["Al", 0.6296, 0.044, 0.5771], ["O", 0.6943, 0.1483, 0.6351], ["O", 0.6638, 0.1504, 0.52], ["La", 0.8529, 0.174, 0.7888], ["Al", 0.7878, 0.8444, 0.5891], ["La", 0.9361, 0.7179, 0.46], ["La", 0.4674, 0.1822, 0.2964], ["O", 0.0514, 0.8873, 0.7865], ["O", 0.2147, 0.4104, 0.617], ["O", 0.7402, 0.7678, 0.6516], ["O", 0.7344, 0.9661, 0.5724], ["Al", 0.2647, 0.8563, 0.5985], ["Al", 0.8169, 0.4304, 0.8663], ["La", 0.4011, 0.7285, 0.4751], ["O", 0.2518, 0.6817, 0.278], ["O", 0.9663, 0.4128, 0.8688], ["O", 0.7936, 0.7456, 0.3964], ["Al", 0.2594, 0.6681, 0.7477], ["O", 0.991, 0.6733, 0.6708], ["La", 0.2512, 0.3854, 0.7159], ["O", 0.3698, 0.6938, 0.8812], ["O", 0.2208, 0.0145, 0.3112], ["O", 0.7395, 0.3871, 0.6968], ["O", 0.279, 0.6304, 0.393], ["O", 0.1191, 0.8122, 0.2117], ["O", 0.7169, 0.4335, 0.4771], ["Al", 0.1053, 0.9785, 0.5494], ["O", 0.2329, 0.6817, 0.6128], ["O", 0.9932, 0.2223, 0.5322], ["O", 0.8914, 0.6139, 0.8541], ["O", 0.7538, 0.7453, 0.5305], ["O", 0.7589, 0.0096, 0.8674], ["La", 0.254, 0.3641, 0.5162], ["Al", 0.4227, 0.6039, 0.8372], ["O", 0.4481, 0.9563, 0.5892], ["O", 0.4536, 0.2354, 0.6472], ["La", 0.3129, 0.5233, 0.317], ["O", 0.0446, 0.9847, 0.4858], ["O", 0.6326, 0.0358, 0.765], ["Al", 0.6565, 0.7809, 0.3748], ["O", 0.495, 0.1118, 0.8876], ["O", 0.166, 0.5155, 0.4908], ["Al", 0.2077, 0.9007, 0.8072], ["O", 0.0105, 0.686, 0.3091], ["O", 0.4487, 0.1856, 0.3863], ["O", 0.5199, 0.6111, 0.3594], ["O", 0.3652, 0.0452, 0.7819], ["O", 0.4477, 0.3805, 0.7465], ["O", 0.1501, 0.1478, 0.6795], ["O", 0.491, 0.5587, 0.4757], ["O", 0.6237, 0.0742, 0.2413], ["La", 0.9676, 0.8765, 0.3233], ["La", 0.9142, 0.5603, 0.7574], ["La", 0.9934, 0.1893, 0.6198], ["O", 0.6586, 0.3852, 0.3308], ["La", 0.8514, 0.0159, 0.4777], ["O", 0.1727, 0.7239, 0.7916], ["Al", 0.3395, 0.5946, 0.6181], ["H", 0.2451, 0.2202, 0.2976], ["H", 0.1922, 0.9027, 0.2245], ["H", 0.697, 0.1239, 0.2155], ["H", 0.9978, 0.4447, 0.211], ["H", 0.3945, 0.0474, 0.8949], ["H", 0.4352, 0.4532, 0.9017], ["H", 0.6116, 0.2726, 0.9124], ["H", 0.7916, 0.0539, 0.9018]]}, "definitions": "The barrier for holes is the channel's valence edge less the insulator's, and that for electrons is the insulator's conduction edge less the channel's. By our own rule, the glass's valence edge passes over one filled level for every 20 anions, which in oxides usually puts it 0.2 to 0.7 eV under the highest, and with nitrogen can put it further. Its conduction edge passes over up to as many empty levels that are spread over fewer than ten atoms.", "run_times": ["r²SCAN and HSE06 on the channel in our DFT code, 2 runs (3 to 12 atoms): 8 to 30 s each on 16 vCPUs (AMD EPYC, Intel Xeon).", "melt, quench and vibrations of the glass with PET-MAD, 6 runs (100 atoms): 806 to 864 s each on 4 vCPUs (Intel Xeon).", "r²SCAN relaxation of the glass in our DFT code, 6 runs (100 atoms): 93 to 363 s each on 16 vCPUs (AMD EPYC, Intel Xeon).", "levels of the glass in our DFT code, once with HSE06 and twice with dielectric-dependent PBE0, 6 runs (100 atoms): 216 to 385 s each on 16 vCPUs (AMD EPYC).", "melt and quench of the film with PET-MAD, 16 runs (122 atoms): 1,519 to 2,433 s each on 4 vCPUs (AMD EPYC).", "relaxation of the sheet on the film with PET-MAD and D3, 16 runs (158 atoms): 473 to 673 s each on 4 vCPUs (AMD EPYC).", "r²SCAN+rVV10 relaxation of the stack in our DFT code, 16 runs (158 atoms): 81 to 330 s each on 16 vCPUs (AMD EPYC, Intel Xeon)."]}